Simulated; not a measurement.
{"formula": "YbFeO3", "space_group": "Pnma", "property": "the electronic and static permittivities, Born charges and optical vibrations at Γ", "method": {"name": "the dielectric response, starting from the crystal as relaxed in HSEsol", "program": "our DFT code", "run_in": "HSEsol", "as_run": ["Our DFT code calculated the response to a field and the vibrations at Γ by perturbation theory in HSEsol, for the relaxed crystal, in its magnetic order and averaged over that order's domains. The force constants come from a coarser k-mesh than usual, on which soft polar vibrations come out too soft."], "by_quantity": ["birefringence: HSEsol, of the electrons alone, at long wavelengths; in size", "refractive index: HSEsol, of the electrons alone, at long wavelengths"], "in_general": "Perturbation theory gives the electronic permittivity and, except in most magnets, the Born charges. Where it can't take the ground state's functional, another stands in. Harmonic vibrations give the ions' part. Against measurements, r²SCAN's electronic permittivity was typically 5% off (HSE06's 2%), at worst 31% high or 66% low, and the top frequency 3%. Across 120 crystals, r²SCAN's static permittivity was typically 4% off below 20, and 21% above. Our DFT code gives the electrons' response and force constants. A repeat uses VASP. Our own scripts take slopes where runs give only forces or Berry phases, impose symmetry and sum rules, find the modes, and apply Gonze and Lee's formulas."}, "notes": ["Our DFT code calculated the response to a field and the vibrations at Γ by perturbation theory in HSEsol, for the relaxed crystal, in its magnetic order and averaged over that order's domains. The force constants come from a coarser k-mesh than usual, on which soft polar vibrations come out too soft."], "values": {"electronic_permittivity": 5.13, "static_permittivity": 26.7, "refractive_index": 2.265, "birefringence": 0.043, "lowest_optical_vibration_at_Γ_in_cm⁻¹": 52, "highest_vibration_at_Γ_without_the_longitudinal_shift_in_cm⁻¹": 680, "highest_vibration_at_Γ_with_the_longitudinal_shift_in_cm⁻¹": 680}, "structure": {"cell": {"a": 5.514, "b": 7.506, "c": 5.181}, "sites": [["Yb", "4c", 0.071, 0.25, 0.478], ["Fe", "4a", 0, 0, 0], ["O", "4c", 0.4552, 0.25, 0.6196], ["O", "8d", 0.1948, 0.5616, 0.6914]], "relaxed_in": "HSEsol", "starting_structure": "a measured one from the Crystallography Open Database"}, "notes_on_the_results": {"notes": ["Electronic permittivity ε∞, with the ions held: 5.25 along a, 5.05 along b and 5.09 along c, with a mean of 5.13. Well below the gap and above the vibrations, the mean gives a refractive index of 2.265, and the birefringence is 0.043.", "Born charges in e, as means over directions: Yb +3.80, Fe +4.03, O1 −2.63 (principal values −3.22, −2.75 and −1.91), O2 −2.60 (principal values −3.32, −2.33 and −2.16).", "Static permittivity, with the ions free and the cell held: 22.1 along a, 34.9 along b and 23.2 along c, with a mean of 26.7. Of the 21.6 that the ions add to the mean, 6.08 comes from the vibration at 133 cm⁻¹ (kinetic energy 60% O, 26% Yb and 14% Fe), 2.86 from that at 326 cm⁻¹ (52% Fe and 47% O) and 2.37 from that at 259 cm⁻¹ (70% Fe and 27% O). The polar vibrations' mean frequency, weighted by what each adds and taken over inverse squares, is 197 cm⁻¹.", "Optical vibrations at Γ, without the longitudinal shift, run from 52 to 680 cm⁻¹, and number 57. The lowest one's kinetic energy is 77% Yb and 16% O, and the highest one's 100% O. With the field that a long polar wave brings, the polar vibrations reach 677 cm⁻¹ at most, so the highest frequency is still the 680 of one that isn't polar."]}, "run_times": {"this_calculation": ["Our DFT code, HSEsol DFPT Γ-point phonons with their ground state (20 atoms, 24 k-points, spin-polarised): 2.8 h on 32 vCPUs (AMD EPYC).", "Our DFT code, HSEsol single point (20 atoms, 36 k-points, spin-polarised): 59 min on 16 vCPUs (Intel Xeon).", "Our DFT code, HSEsol DFPT permittivity and Born charges with their ground state (20 atoms, 36 k-points, spin-polarised): 49 min on 32 vCPUs (AMD EPYC).", "Together these used 131 vCPU-hours."]}}